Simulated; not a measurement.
{"formula": "Ba5Bi2O2", "space_group": "P4/mmm", "property": "phonon spectrum", "method": {"name": "harmonic phonons by finite displacements in r²SCAN+rVV10", "program": "The DFT code for the forces and phonopy 4.13 for the interpolation, with our own scripts for the force constants and sums", "known_error": "In our tests of r²SCAN on insulators without moments, the highest optical frequency at Γ, without any longitudinal shift, was typically 1.3% from the measured one (91 crystals) and the entropy at 298 K 1.2% (62), with nine in ten within about 6 and 4%, but one soft polar mode was 30% too low."}, "notes": ["The force constants are from frozen waves at 6 distinct wavevectors, on a superlattice that is at least 10 Å across.", "The LO–TO splitting is from Born charges and ε∞ found by perturbation theory with r²SCAN.", "The sums over the modes are given whether or not the crystal survives to each temperature, and leave out anharmonicity and thermal expansion.", "An instability between the calculated wavevectors could be missed, as could a weak one to a uniform strain.", "The Debye temperature is that of a Debye spectrum with the same mean frequency, and can lie far from the usual one, which rests on the sound waves.", "The dispersion's lines are in the reciprocal axes of the conventional cell, and run from Γ up to the wave that doubles the primitive cell. A point with * is interpolated, which is least sure for the lowest branches, and can make a real mode imaginary. At ζ = 0 the longitudinal modes have their shift for that direction.", "The vibrations are calculated without spin–orbit coupling, which can shift them with such heavy atoms.", "The remaining notes are on the crystal's structure and ground state.", "Without spin–orbit coupling, the gap in r²SCAN+rVV10 of a compound of Pb, Bi or Po can be far wider than the real one, as it is in PbTe and Bi₂Te₃.", "With spin–orbit coupling a gap in r²SCAN+rVV10 is usually too narrow, so it needn't be nearer the real one than the gap without."], "values": {"has_imaginary_modes": false, "highest_frequency_cm-1": 356, "optical_frequencies_at_gamma_cm-1": [40, 40, 48, 48, 48, 54, 63, 64, 64, 76, 76, 92, 99, 102, 102, 107, 107, 121, 121, 129, 136, 136, 273, 356], "frequencies_at_zone_boundary_cm-1": {"M": [15, 19, 33, 33, 48, 51, 54, 57, 57, 64, 64, 68, 71, 71, 91, 95, 95, 120, 121, 143, 145, 253, 272, 272, 287, 287, 332], "A": [15, 19, 34, 34, 48, 50, 50, 51, 54, 62, 62, 70, 86, 86, 87, 87, 94, 117, 123, 139, 145, 259, 277, 277, 282, 282, 330], "Z": [25, 25, 25, 25, 46, 48, 52, 52, 53, 63, 68, 68, 72, 72, 76, 104, 104, 105, 105, 119, 121, 121, 131, 136, 136, 308, 353], "R": [28, 37, 47, 48, 51, 56, 62, 64, 64, 80, 80, 81, 84, 86, 87, 92, 94, 99, 102, 106, 132, 140, 151, 263, 280, 285, 330], "X": [43, 45, 46, 49, 51, 52, 52, 56, 64, 77, 78, 84, 84, 86, 87, 92, 94, 101, 104, 108, 131, 141, 150, 263, 271, 303, 330]}, "dispersion_cm-1": {"(ζ, 0, 0)": {"ζ = 0": [0, 0, 0, 40, 42, 48, 48, 48, 54, 63, 64, 73, 77, 78, 92, 99, 102, 102, 107, 107, 121, 129, 136, 136, 217, 273, 356], "ζ = 1/4*": [26, 31, 39, 46, 49, 49, 51, 60, 61, 61, 62, 79, 79, 90, 93, 97, 99, 101, 103, 108, 130, 131, 143, 216, 262, 268, 343], "ζ = 1/2": [43, 45, 46, 49, 51, 52, 52, 56, 64, 77, 78, 84, 84, 86, 87, 92, 94, 101, 104, 108, 131, 141, 150, 263, 271, 303, 330]}, "(ζ, ζ, 0)": {"ζ = 0": [0, 0, 0, 40, 42, 48, 48, 48, 54, 63, 64, 73, 77, 78, 92, 99, 102, 102, 107, 107, 121, 129, 136, 136, 217, 273, 356], "ζ = 1/4*": [18, 36, 45, 46, 49, 49, 54, 56, 58, 62, 66, 73, 79, 88, 89, 95, 96, 106, 107, 121, 134, 214, 219, 226, 251, 263, 337], "ζ = 1/2": [15, 19, 33, 33, 48, 51, 54, 57, 57, 64, 64, 68, 71, 71, 91, 95, 95, 120, 121, 143, 145, 253, 272, 272, 287, 287, 332]}, "(0, 0, ζ)": {"ζ = 0": [0, 0, 0, 40, 40, 48, 48, 48, 63, 64, 64, 65, 77, 77, 99, 100, 102, 102, 107, 107, 121, 121, 135, 136, 136, 302, 356], "ζ = 1/4*": [13, 13, 26, 35, 35, 48, 51, 51, 63, 63, 65, 65, 75, 75, 83, 103, 103, 106, 106, 113, 121, 121, 133, 136, 136, 305, 355], "ζ = 1/2": [25, 25, 25, 25, 46, 48, 52, 52, 53, 63, 68, 68, 72, 72, 76, 104, 104, 105, 105, 119, 121, 121, 131, 136, 136, 308, 353]}}, "density_of_states": {"bin_width_cm-1": 20, "percent_of_modes": [1, 8, 22, 17, 15, 10, 6, 3, 1, 1, 1, 1, 3, 5, 2, 0, 3, 1]}, "mean_frequency_cm-1": 112, "mean_frequency_by_element_cm-1": {"Ba": 79, "Bi": 62, "O": 242}, "debye_temperature_of_the_mean_frequency_K": 214, "widest_gap_cm-1": 22, "branch_groups": [{"branches": 26, "range_cm-1": [0, 308], "kinetic_energy_percent": {"Ba": 58, "Bi": 23, "O": 19}}, {"branches": 1, "range_cm-1": [330, 356], "kinetic_energy_percent": {"O": 99}}], "zero_point_energy_meV_per_atom": 20.7, "vibrational_free_energy_meV_per_atom": {"50 K": 19, "100 K": 10, "200 K": -21, "298 K": -64, "600 K": -240, "1000 K": -532}, "vibrational_entropy_J_per_K_mol_atoms": {"50 K": 10.3, "100 K": 22.1, "200 K": 37.2, "298 K": 46.6, "600 K": 63.7, "1000 K": 76.4}, "isochoric_heat_capacity_J_per_K_mol_atoms": {"50 K": 13.9, "100 K": 19.8, "200 K": 23.2, "298 K": 24.1, "600 K": 24.7, "1000 K": 24.9}, "isochoric_specific_heat_at_298_K_J_per_g_K": 0.191, "mean_on_site_force_constant_N_per_m": {"Ba": 61, "Bi": 54, "O": 59}, "rms_displacement_along_one_axis_at_298_K_Å": {"Ba": 0.133, "Bi": 0.119, "O": 0.119}, "rms_displacement_along_one_axis_at_0_K_Å": {"Ba": 0.044, "Bi": 0.039, "O": 0.07}, "rms_displacement_by_axis_at_298_K_Å": {"Ba": {"c": 0.133, "perpendicular to c": 0.133}, "Bi": {"c": 0.115, "perpendicular to c": 0.12}, "O": {"c": 0.105, "perpendicular to c": 0.126}}}, "structure": {"cell": {"a": 5.361, "c": 10.604}, "sites": [["Ba", "1a", 0, 0, 0], ["Ba", "4i", 0, 0.5, 0.28], ["Bi", "1c", 0.5, 0.5, 0], ["Bi", "1d", 0.5, 0.5, 0.5], ["O", "2g", 0, 0, 0.2409]], "relaxed_in": "r²SCAN+rVV10", "starting_structure": "a calculated one from the Alexandria database"}, "ground_state": {"method": "r²SCAN+rVV10", "program": "dft", "energy_above_hull_meV_per_atom": 42, "magnetic_order": "none"}, "notes_on_the_results": {"notes": ["The optical frequencies at Γ are without the shift of the longitudinal modes, which takes none above the highest.", "The zone's boundary is listed only where a wave doubles the cell. The softest mode there has 100% of its kinetic energy on Ba, and moves the atoms mostly perpendicular to c. Ba moves furthest."]}, "run_times": {"this_property": ["r²SCAN+rVV10 single point (9 atoms, 256 k-points): 33 s on 4 vCPUs (AMD EPYC).", "r²SCAN+rVV10 single point, 30 runs: from 22 s (9 atoms, 256 k-points) to 63 s (18 atoms, 128 k-points) on 16 vCPUs (AMD EPYC), summing to 22 min.", "r²SCAN DFPT permittivity and Born charges with their ground state (9 atoms, 128 k-points, further k-points of its own for the field's response): 93 s on 4 vCPUs (Intel Xeon 6975P-C).", "phonopy, phonon spectrum and thermal properties from given force constants (9 atoms): 2 s on 4 vCPUs (AMD EPYC).", "phonopy, phonon density of states from given force constants (9 atoms): 2 s on 4 vCPUs (AMD EPYC).", "phonopy, phonon dispersion from given force constants (9 atoms): 1 s on 4 vCPUs (Intel Xeon).", "Together these used 5.9 vCPU-hours."]}}